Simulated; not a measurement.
{"formula": "Y2RhCu", "space_group": "P4/mmm", "property": "Bader charges", "method": {"name": "r²SCAN, with Bader's analysis of the density", "program": "our DFT code", "known_error": "In our tests on over 100 crystals, our DFT code's and VASP's mean charges of an element differed by 0.01 e in the median, and by about 0.3 e at most, in perchlorates, where our DFT code's match a calculation with all the electrons."}, "notes": ["A Bader charge is not an oxidation state: in a salt it's usually smaller, and in an alloy it also counts how the atoms share the space.", "Our own script averages the atoms' charges, and gives any maximum of the density on a bond between two like atoms of a non-metal or metalloid to those atoms.", "Electrons between the atoms, as in an electride, count as an atom's unless the density has a maximum there."], "caution": "The crystal's structure or ground state is in some doubt; see the notes after the results.", "values": {"mean_charges_e": {"Y": 1.57, "Rh": -1.85, "Cu": -1.28}, "mean_basin_volumes_Å3": {"Y": 15.5, "Rh": 27.6, "Cu": 22.6}}, "structure": {"cell": {"a": 4.85, "c": 3.455}, "sites": [["Y", "2e", 0, 0.5, 0.5], ["Rh", "1a", 0, 0, 0], ["Cu", "1c", 0.5, 0.5, 0]], "relaxed_in": "r²SCAN", "starting_structure": "a calculated one from the Open Quantum Materials Database"}, "ground_state": {"method": "r²SCAN", "program": "our DFT code", "energy_above_hull_meV_per_atom": 40, "magnetic_order": "none"}, "notes_on_the_results": {"notes": ["The remaining notes are on the crystal's structure and ground state.", "The crystal lies 40 meV per atom above another structure of this formula, one from OQMD in space group P2_1/m."]}, "run_times": {"this_property": ["Our DFT code, r²SCAN single point with Bader charges (4 atoms, 2,560 k-points): 47 s on 4 vCPUs (Intel Xeon)."]}}